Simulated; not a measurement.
{"film": "Mo", "face": "Mo(110)", "precursor": "MoCp(CO)2(NO)", "co_reactants": ["H2O2"], "abbreviations": {"CpH": "cyclopentadiene, C5H6", "Cp": "cyclopentadienyl, C5H5"}, "about": "A calculated cycle of thermal atomic layer deposition (ALD), in growth on one face of the film itself, so it says nothing of nucleation on another material. Its values are calculated, and use a measurement only where they say so. The precursor and the process may never have been tried, and volatility wasn't calculated. * marks an adsorbed species, (g) a gas and (s) a solid. Formulas show which atoms are joined, and no multiple bonds.", "caveat": "In rev-vdW-DF2's tests of this slab with Cl, CO and an adatom, a finer k-mesh than the energies' moved an energy of adsorption by up to 0.03 eV (1.5%), a wider cell (where the site was the same) by 0.02 eV (0.8%), and more held layers by 0.02 eV (0.9%), where the percentages are of those energies' mean size. ", "series": ["Thermal ALD on Mo(110) with H2O2, in which the metal's precursor changes", "Thermal ALD on Mo(110) from MoCp(CO)2(NO), in which the co-reactant changes", "Thermal ALD from MoCp(CO)2(NO) and H2O2, in which the film or its face changes"], "conditions": "MoCp(CO)2(NO) at 10 Pa for 2 s, then H2O2 at 100 Pa for 10 s, each followed by 5 s in vacuum.", "method": {"slab": "The slab was cut from the crystal at rev-vdW-DF2's lattice (a = 3.149 Å), and is 6.7 Å thick, with its lowest 50% of atoms held.", "dft": "Plane-wave PAW DFT in our DFT code. Each adsorbed fragment and each step was calculated alone on a slab about 11 to 14 Å wide. Learned potentials proposed poses and paths, and rev-vdW-DF2 gave the structures and the adsorbates' harmonic vibrations. r²SCAN+rVV10, optB88-vdW and RPBE are single points on those. optB88-vdW is close kin to rev-vdW-DF2, so their agreement shows little. RPBE has no dispersion, and can leave a molecule unbound on those structures, which acts as a false barrier to its landing, so its kinetics means little for bulky precursors.", "network": "The steps were listed by rule: the loss of each ligand, the scissions of small fragments, chosen transfers of H and of ligands, and the ways to volatile products. A step outside that list may be faster. A metal complex or silane that any of our cycles doses is taken only in the pose in which it lands, even where a step makes it on the face. Some have a form that is lower by 0.2 to about 2 eV, so such a step can be far too slow. A larger ligand breaks down only by the one or two routes that a rough search with the learned potential PET-MAD found easiest, and takes H in one order. That choice matters: for one Ru precursor, adding other cycles' carbon fragments cut the growth 7 to 600 times, and the precursor's own deposition thousands of times.", "rates": "Harmonic transition-state theory, on the adsorbates' own modes less a saddle's lowest, with those under 50 cm⁻¹ raised to that, and ideal gases with their full entropy. There's no tunnelling, and equivalent paths count once. Diffusion and a molecule's landing in its adsorbed state are assumed to have no barrier. An atom joins or leaves a solid, with no barrier, as a bare adatom. On a flat face a lone one usually lies well above the solid, so the last ligand may leave more easily at a real step or island. A metal atom can also do so with one of the face's O, as at a kink, and in a further run with one halogen. Either can give etching, which may or may not be real. Where DFT's layers of a compound film's own elements, or of Al or Zn, gather into islands, atoms also pass straight between those and the solids, which can speed etching as well as growth, though a step's values are a lone adatom's. Other atoms first have to leave theirs.", "simulation": "Our own mean-field rate equations, with 15 sites a nm² and nothing fitted to measurements, ran from the clean face for up to 100 cycles. Residues can go on building up for thousands, so even a growth that isn't marked as still changing may later fall, or stop. By-products never return, one with a metal, Si or B but no C or H leaves no faster than its vapour pressure in that functional allows (where it isn't also a reactant, and the calculated solids and 100 Pa of O2 can make it up; RPBE's is often many powers of ten above the others', and can give false etching), and the face keeps its structure. In a cycle, residues stay on top and block the face, and a solid that their chemical potentials favour is only noted. The precursor was also run by itself, on the steps that all its cycles on this face share, and once more with its metal's carbides, nitrides, oxides and phosphides free to grow and one atomic layer of the film within reach. Any carbon of its own can also become graphite, with no barrier, in a third such run, and in no other. In those three its own O, and its N except on a nitride, are crowded as its other fragments are. No other solid has a surface of its own, so the model can miss the growth of an oxide that ends a real window. The cycles ended sooner only where they repeated exactly, or were very slow to integrate. Any others are marked as still changing if their deposit varied by over 5% plus 0.005 atoms a nm² in the last 30, unless they swing. A swing's mean can depend on the time steps. Bare foreign adatoms that are under 1e-20 a site name no solid, unless the face also holds islands of them, or bare carbon chains.", "crowding": "A fragment's binding weakens as in DFT's layers of it, or of one with the same two or more atoms other than H, and steeply beyond the densest, which a small cell can make too sharp for a large ligand. Any other, and NH3, is raised by the layer's spreading pressure times its van der Waals footprint, and if it's volatile by at most its binding. Any attraction in DFT's layers is left out, unless single atoms gather into islands. A gas with a calculated vapour pressure counts as volatile above 1e-4 Pa, a sharp switch that can itself start or stop the growth. Only this cycle's own layers lend their curves, so another cycle on this face may crowd the same fragment differently. A molecule that may lie on top of the layer takes almost no room, so one that evaporates slowly can pile up past a layer. A metal complex's saddle is raised as its reactants are, and any other by the mean of its two sides. There are no hydrogen bonds between unlike species, so NH3 and H2O are hindered too much. In 5678 of our rev-vdW-DF2 calculations of a fragment or a saddle in a layer of another, made after this rule was chosen, the mean rise was 0.52 eV, and 0.80 eV by this rule, whose mean error was 0.50 eV (77% of the rises' mean size). 40% of those layers were of O, CO, Cl or F, and 75% on pure metals. A full layer can jam, since a step's products need their whole size in it, which can give a false lack of growth. Growth can be very sensitive to those sizes: making one residue 7% smaller cut one cycle's a hundredfold, and giving fragments that differ only in H their own sizes, in place of one, moved some onsets by over 200 K, in several functionals alike. The model also assumes that H crowds only H, that bare metal atoms crowd only each other, that a co-reactant's own O, N, halogen, Si, B, Al or Zn species crowd only each other (but for O beside a halide or oxide precursor), and that all the rest crowd each other. In DFT's layers those groups do crowd each other. The assumption stands in for a real layer's defects and for reactions on top of it, so the groups' amounts can add up to more than a real face holds. One further run has a single group. Where a layer was calculated in two cells, and its lone fragment binds more strongly in the wider one than in the narrower, that gain is left out, as is any smaller repulsion."}, "checks_against_measurements": ["This model missed our pass mark against published processes (70% of each outcome right, and temperatures within 50 K, better than guessing their median and 75% in order). So did an earlier version, whose cases guided its changes. It ran at its own doses, on flat faces, and is fitted to no case, but wasn't built blind to any. Growth counted, self-limited or not, at any temperature that the paper tried, unless one foreign solid stayed favoured. The figures are rev-vdW-DF2's. Its new cases are too few for a pass. Of 6 processes that grew the metal, it grew it in 3, but all of those are just old cases with one more dose. In 6 that grew an oxide or a nitride, it grew no metal, but nothing else either. For 7 precursors, its temperatures of decomposition were a mean 219 K from the published ones (42% of the absolute temperature; +162 K with its sign), or 120 K (23%; +40 K) if their carbon can become graphite, against 85 K for guessing their median. Many of the published ones are only upper bounds, and one is disputed. On the old cases, which are no test of the changes, it grew the metal in 19 of the 24 that did (RPBE in 4, and rev-vdW-DF2 in 2 if every adsorbate crowds every other), and wrongly in 3 of the 11 that didn't. It was off by 78 K (16%; +58 K) in 18 lowest reported temperatures of growth, against 47 K for guessing, and by 267 K (50%; +255 K) in 8 of decomposition, or 126 K (24%; +37 K) with graphite, against 86 K. Temperatures outside 50 to 650 °C count as those ends, and without graphite 9 of the 15 precursors didn't decompose below 650 °C. Most of the processes that grew the metal burn the ligands of Ru, Rh or Ir, and none confirms the model's growth from a chloride, or of a silicide or an aluminide.", "Against the tabulated enthalpies of 26 whole reactions of 12 precursors (halides, carbonyls and RuO₄), for each molecule of precursor, the mean absolute error was 1.57 eV (47% of the mean size) in rev-vdW-DF2, 1.59 (47%) in r²SCAN+rVV10, 1.94 (57%) in optB88-vdW and 1.76 (52%) in RPBE. Every one was too far uphill in every method, so the methods' spread doesn't show this error. VASP repeated three of them in all but RPBE, and was a further 0.05 to 0.36 eV uphill (2% to 13% of the error). In rev-vdW-DF2, 93 differences between them of over 0.3 eV (5.1 on average) were 15% off, and 95% had the right sign. So rev-vdW-DF2 missed our pass mark (0.5 eV and 15%). For 3 that burn two precursors' ligands, the mean absolute error was 5.53 eV (8.9% of the mean size) in rev-vdW-DF2, 4.46 (7.1%) in r²SCAN+rVV10, 5.67 (9.1%) in optB88-vdW and 4.88 (7.8%) in RPBE. So rev-vdW-DF2 missed our pass mark (the same).", "Against 15 barriers of small molecules on Ru, Rh, Ir and NiAl, derived from measurements (three are those of functionals that match molecular beams, one of them RPBE), the mean absolute error was 0.41 eV (46% of the mean size) in rev-vdW-DF2, 0.50 (55%) in r²SCAN+rVV10, 0.35 (39%) in optB88-vdW and 0.16 (18%) in RPBE. On average rev-vdW-DF2 put the 7 from the gas 0.56 eV (77%) too low, the 5 splittings on the surface 0.29 eV (31%) too low and the 3 recombinations 0.28 eV (22%) too high. In rev-vdW-DF2, 29 differences between them of over 0.2 eV (0.87 on average) were 58% off, and 86% had the right sign. So rev-vdW-DF2 missed our pass mark (0.2 eV and 25%, with differences under 50% off and 85% right in sign). RPBE met it. Trends between faces are barely tested. No measured case had a halogen, a precursor or a large ligand, or was on Mo or a silicide.", "Against 9 binding energies of H, O and small molecules on Ru, Rh and Ir, derived from measurements, the mean absolute error was 0.33 eV (29% of the mean size) in rev-vdW-DF2, 0.49 (43%) in r²SCAN+rVV10, 0.33 (29%) in optB88-vdW and 0.29 (25%) in RPBE. In rev-vdW-DF2, all of them were too strong. RPBE's error is mostly that of NH₃ and two alkanes, which it binds too weakly or not at all. In rev-vdW-DF2, 7 differences between them of over 0.2 eV (0.61 on average) were 25% off, and 100% had the right sign. So rev-vdW-DF2 missed our pass mark (0.2 eV and 25%, with differences under 50% off and 85% right in sign). Trends between faces are barely tested. No measured case had a halogen, a precursor or a large ligand, or was on Mo or a compound."], "this_network": {"fragments": 103, "steps": {"with a saddle": 165, "with no saddle on their lowest proposed path": 4, "with an estimated top": 11, "dropped, since a fragment of theirs falls apart by itself": 3}, "layers": 18}, "how_steps_are_given": "Each functional's list is the reaction energy and the barrier (electronic, in eV), and log10 of the rate constant per second at 200, 300 and 400 °C. All are for the bare face, and count from reactants that lie apart, so crowding changes them. A rate is the constant times each reactant's coverage, and a landing's is for one site at its dose's pressure. The bonds and the prefactor are rev-vdW-DF2's, and the prefactor goes with the electronic barrier at 300 °C. The lists of fastest steps rank only scissions, chosen transfers and desorption, and not additions or most other reverse steps, which may be faster.", "cycle": {"simulation": "rev-vdW-DF2's at 375 °C", "outcome": "self-limited growth, with solid MoO2 favoured", "its mean cycle's balance for each Mo atom, to two figures, without traces but with side reactions, which an endless supply of gas can make huge": "MoCp(CO)2(NO)(g) + 120 H2O2(g) → Mo(s) + 0.051 CpH(g) + 4.9 CO2(g) + 1.9 CO(g) + 95 H2(g) + 0.43 N2(g) + 0.14 NO(g) + 100 O2(g) + 26 H2O(g)", "route": "One closed route along that cycle's net flows, for one unit of Mo. Others run beside it, so its net reaction needn't be the balance.", "net": {"reaction": "MoCp(CO)2(NO)(g) + 5 H2O2(g) → Mo(s) + 6 CO2(g) + CO(g) + 15/2 H2(g) + 1/2 N2(g)", "electronic energy, and free energy at 200, 300 and 400 °C with each gas at 1 bar, in eV": {"rev-vdW-DF2": [-13.48, -20.08, -21.14, -22.21], "r²SCAN+rVV10": [-13.58, -20.17, -21.23, -22.3], "optB88-vdW": [-13.76, -20.35, -21.42, -22.49], "RPBE": [-14.31, -20.91, -21.97, -23.04]}, "agreement": "The functionals agree on the sign at 300 °C, where they differ by up to 0.83 eV, or 4% of its mean size.", "by_other_methods": {"about": "Enthalpy at 298 K, partly from measurement. The gases and the solid's free atoms are in each method, in Gaussians, with rev-vdW-DF2's vibrations. The atoms condense by their elements' measured enthalpies of sublimation (CRC Handbook, 2000), and a compound forms from its elements in rev-vdW-DF2. It has no spin–orbit coupling, whose lowering of a heavy atom would put deposition further downhill. No rate or simulation uses it. Against the tabulated enthalpies of 12 reductions of gaseous halides and oxides by H₂, the mean absolute error was 0.46 eV (20% of the mean size) in ωB97M-V, 0.55 (23%) in ωB97M(2) and 0.35 (15%) in CCSD(T). So ωB97M-V missed our pass mark (0.5 eV and 15%). On the 26 reactions by which the slabs' methods were checked, the mean absolute error was 0.72 eV (21% of the mean size) in ωB97M-V, 0.85 (25%) in ωB97M(2) and 0.32 (9.4%) in CCSD(T). On the 3 that burn ligands, the mean absolute error was 1.68 eV (2.7% of the mean size) in ωB97M-V, 1.68 (2.7%) in ωB97M(2) and 0.32 (2.1%) in CCSD(T) (on the 1 that gave a value). No scored case had Rh or Ir.", "enthalpy_at_25_°C_eV": {"CCSD(T)": -16.23, "ωB97M-V": -16.64, "ωB97M(2)": -16.07}}}, "doses": [{"dose": "MoCp(CO)2(NO)", "sum": "MoCp(CO)2(NO)(g) + N* → MoCpN(CO)* + CO(g) + 1/2 N2(g) + O*", "steps": [{"step": "MoCp(CO)2(NO)(g) → MoCp(CO)2(NO)*", "rev-vdW-DF2": [-6.14, 0.0, 3.7, 3.7, 3.6], "r²SCAN+rVV10": [-6.77, 0.0, 3.7, 3.7, 3.6], "optB88-vdW": [-5.96, 0.0, 3.7, 3.7, 3.6], "RPBE": [-3.51, 0.0, 3.7, 3.7, 3.6]}, {"step": "MoCp(CO)2(NO)* → MoCpN(CO)2* + O*, with no saddle by assumption", "note": "Many starts of MoCp(CO)2(NO)* fell apart as they relaxed on the learned potential PET-MAD, so the simulation lets it split and rejoin with no saddle, beside any path that has one. DFT didn't test that.", "reaction_energy_eV": {"rev-vdW-DF2": -3.84, "r²SCAN+rVV10": -4.08, "optB88-vdW": -3.86, "RPBE": -3.71}}, {"step": "MoCpN(CO)2* → MoCpN(CO)* + CO*", "rev-vdW-DF2": [0.58, 1.05, 2.3, 4.2, 5.6], "r²SCAN+rVV10": [0.51, 1.08, 2.0, 4.0, 5.4], "optB88-vdW": [0.52, 1.01, 2.7, 4.6, 5.9], "RPBE": [0.33, 0.98, 3.0, 4.9, 6.1], "bonds_at_the_saddle": "Mo–C 2.70 Å", "log10_prefactor": 13.5}, {"step": "CO* → CO(g)", "rev-vdW-DF2": [1.97, 1.97, -4.7, -1.1, 1.4], "r²SCAN+rVV10": [2.17, 2.17, -6.7, -2.8, -0.1], "optB88-vdW": [1.91, 1.91, -4.0, -0.5, 1.8], "RPBE": [1.45, 1.45, 0.9, 3.5, 5.3], "log10_prefactor": 16.2}, {"step": "2 N* → N2*", "times": "1/2", "rev-vdW-DF2": [1.97, 2.59, -13.7, -8.9, -5.6], "r²SCAN+rVV10": [2.1, 2.78, -15.8, -10.7, -7.0], "optB88-vdW": [2.07, 2.63, -14.1, -9.3, -5.8], "RPBE": [2.01, 2.6, -13.8, -9.0, -5.6], "bonds_at_the_saddle": "N–N 1.82 Å", "log10_prefactor": 13.8}, {"step": "N2* → N2(g)", "times": "1/2", "rev-vdW-DF2": [1.61, 1.61, -0.6, 2.4, 4.4], "r²SCAN+rVV10": [1.8, 1.8, -2.6, 0.7, 3.0], "optB88-vdW": [1.5, 1.5, 0.6, 3.3, 5.2], "RPBE": [0.78, 0.78, 8.3, 9.7, 10.6], "log10_prefactor": 16.5}]}, {"dose": "H2O2", "sum": "MoCpN(CO)* + 5 H2O2(g) + O* → Mo(s) + 6 CO2(g) + 15/2 H2(g) + N*", "steps": [{"step": "MoCpN(CO)* → MoCpN* + CO*", "rev-vdW-DF2": [0.7, 0.82, 4.5, 6.0, 7.1], "r²SCAN+rVV10": [0.72, 0.92, 3.4, 5.2, 6.4], "optB88-vdW": [0.74, 0.75, 5.2, 6.7, 7.7], "RPBE": [0.97, 0.97, 4.1, 5.8, 7.0], "bonds_at_the_saddle": "Mo–C 2.83 Å", "log10_prefactor": 13.2}, {"step": "MoCpN* → MoN* + (Cp)*", "rev-vdW-DF2": [0.29, 0.82, 3.9, 5.4, 6.5], "r²SCAN+rVV10": [0.32, 0.87, 3.4, 5.0, 6.2], "optB88-vdW": [0.32, 0.86, 3.5, 5.1, 6.3], "RPBE": [0.32, 0.91, 2.9, 4.6, 5.9], "bonds_at_the_saddle": "Mo–C 3.71 Å", "log10_prefactor": 12.6}, {"step": "(Cp)* → CHCHCHCHCH*", "rev-vdW-DF2": [-0.53, 0.63, 6.7, 7.8, 8.6], "r²SCAN+rVV10": [-0.61, 0.65, 6.6, 7.7, 8.5], "optB88-vdW": [-0.52, 0.66, 6.4, 7.6, 8.4], "RPBE": [-0.46, 0.69, 6.2, 7.4, 8.2], "bonds_at_the_saddle": "C–C 2.00 Å", "log10_prefactor": 13.4}, {"step": "CHCHCHCHCH* → CHCHCCHCH* + H*", "rev-vdW-DF2": [-0.44, 0.43, 10.5, 11.0, 11.4], "r²SCAN+rVV10": [-0.53, 0.4, 10.7, 11.2, 11.6], "optB88-vdW": [-0.42, 0.48, 9.9, 10.5, 11.0], "RPBE": [-0.38, 0.49, 9.8, 10.5, 10.9], "bonds_at_the_saddle": "C–H 1.54 Å", "log10_prefactor": 14.8}, {"step": "CHCHCCHCH* → CHCHCCH* + CH*", "rev-vdW-DF2": [-0.7, 0.56, 7.8, 8.7, 9.4], "r²SCAN+rVV10": [-0.83, 0.51, 8.3, 9.2, 9.8], "optB88-vdW": [-0.64, 0.67, 6.5, 7.7, 8.6], "RPBE": [-0.72, 0.61, 7.2, 8.2, 9.0], "bonds_at_the_saddle": "C–C 1.90 Å", "log10_prefactor": 13.6}, {"step": "CHCHCCH* → C2H2* + CHC*", "rev-vdW-DF2": [-0.95, 0.41, 8.9, 9.6, 10.1], "r²SCAN+rVV10": [-1.09, 0.4, 9.0, 9.7, 10.2], "optB88-vdW": [-0.95, 0.46, 8.4, 9.2, 9.8], "RPBE": [-0.97, 0.46, 8.4, 9.2, 9.8], "bonds_at_the_saddle": "C–C 1.85 Å", "log10_prefactor": 13.2}, {"step": "H2O2(g) → 2 OH*", "times": "5", "note": "No minimum was found for H2O2*, whose pieces stand for it.", "rev-vdW-DF2": [-6.26, 0.0, 5.1, 5.1, 5.1], "r²SCAN+rVV10": [-6.75, 0.0, 5.1, 5.1, 5.1], "optB88-vdW": [-6.33, 0.0, 5.1, 5.1, 5.1], "RPBE": [-5.25, 0.0, 5.1, 5.1, 5.1]}, {"step": "C2H2* → CHC* + H*", "rev-vdW-DF2": [-0.03, 1.07, 3.5, 5.3, 6.5], "r²SCAN+rVV10": [-0.08, 1.12, 3.0, 4.8, 6.1], "optB88-vdW": [-0.01, 1.1, 3.2, 5.0, 6.3], "RPBE": [0.01, 1.12, 3.0, 4.9, 6.2], "bonds_at_the_saddle": "C–H 1.69 Å", "log10_prefactor": 14.7}, {"step": "CHC* → C2* + H*", "times": "2", "rev-vdW-DF2": [-0.15, 1.0, 3.8, 5.5, 6.6], "r²SCAN+rVV10": [-0.21, 1.02, 3.6, 5.3, 6.5], "optB88-vdW": [-0.14, 1.05, 3.3, 5.1, 6.3], "RPBE": [-0.1, 1.05, 3.3, 5.0, 6.3], "bonds_at_the_saddle": "C–H 1.39 Å", "log10_prefactor": 14.3}, {"step": "MoN* → Mo* + N*", "rev-vdW-DF2": [0.04, 0.52, 7.6, 8.5, 9.2], "r²SCAN+rVV10": [0.01, 0.5, 7.8, 8.7, 9.4], "optB88-vdW": [0.0, 0.49, 7.9, 8.8, 9.4], "RPBE": [-0.03, 0.49, 7.9, 8.8, 9.4], "bonds_at_the_saddle": "Mo–N 2.98 Å", "log10_prefactor": 13.1}, {"step": "OH* → H* + O*", "times": "10", "rev-vdW-DF2": [-1.12, 0.65, 8.0, 8.9, 9.6], "r²SCAN+rVV10": [-1.17, 0.69, 7.6, 8.6, 9.3], "optB88-vdW": [-1.12, 0.7, 7.4, 8.5, 9.2], "RPBE": [-1.11, 0.64, 8.1, 9.0, 9.7], "bonds_at_the_saddle": "O–H 1.16 Å", "log10_prefactor": 14.6}, {"step": "C2* + O* → CCO*", "times": "2", "rev-vdW-DF2": [2.17, 2.7, -15.2, -10.2, -6.7], "r²SCAN+rVV10": [2.36, 2.87, -17.0, -11.7, -8.0], "optB88-vdW": [2.22, 2.74, -15.7, -10.6, -7.0], "RPBE": [1.98, 2.7, -15.2, -10.2, -6.7], "bonds_at_the_saddle": "C–O 1.58 Å", "log10_prefactor": 13.5}, {"step": "CCO* → CO* + C*", "times": "2", "rev-vdW-DF2": [-0.3, 0.84, 4.9, 6.4, 7.5], "r²SCAN+rVV10": [-0.37, 0.89, 4.4, 6.1, 7.2], "optB88-vdW": [-0.3, 0.79, 5.4, 6.9, 7.9], "RPBE": [-0.23, 0.64, 7.0, 8.2, 9.1], "bonds_at_the_saddle": "C–C 1.78 Å", "log10_prefactor": 13.9}, {"step": "CH* + O* → HCO*", "rev-vdW-DF2": [1.84, 2.14, -9.7, -5.7, -2.9], "r²SCAN+rVV10": [2.01, 2.3, -11.4, -7.1, -4.1], "optB88-vdW": [1.86, 2.13, -9.7, -5.7, -2.9], "RPBE": [1.83, 2.15, -9.9, -5.8, -3.0], "bonds_at_the_saddle": "C–O 1.76 Å", "log10_prefactor": 13.1}, {"step": "HCO* → CO* + H*", "rev-vdW-DF2": [-0.12, 0.67, 7.5, 8.6, 9.4], "r²SCAN+rVV10": [-0.16, 0.69, 7.3, 8.4, 9.2], "optB88-vdW": [-0.1, 0.7, 7.2, 8.3, 9.2], "RPBE": [-0.27, 0.53, 9.0, 9.8, 10.4], "bonds_at_the_saddle": "C–H 1.42 Å", "log10_prefactor": 14.5}, {"step": "C* + O* → CO*", "times": "2", "rev-vdW-DF2": [1.73, 2.56, -13.8, -9.0, -5.7], "r²SCAN+rVV10": [1.88, 2.79, -16.1, -11.0, -7.4], "optB88-vdW": [1.71, 2.54, -13.5, -8.8, -5.5], "RPBE": [1.4, 2.42, -12.3, -7.8, -4.7], "bonds_at_the_saddle": "C–O 1.88 Å", "log10_prefactor": 13.5}, {"step": "CO* + O* → CO2*", "times": "6", "rev-vdW-DF2": [1.47, 1.74, -5.9, -2.7, -0.4], "r²SCAN+rVV10": [1.56, 1.86, -7.2, -3.8, -1.3], "optB88-vdW": [1.51, 1.76, -6.1, -2.8, -0.5], "RPBE": [1.58, 1.77, -6.2, -2.9, -0.6], "bonds_at_the_saddle": "C–O 1.66 Å", "log10_prefactor": 12.6}, {"step": "CO2* → CO2(g)", "times": "6", "rev-vdW-DF2": [1.55, 1.55, 0.1, 3.0, 5.0], "r²SCAN+rVV10": [1.77, 1.77, -2.2, 1.0, 3.3], "optB88-vdW": [1.54, 1.54, 0.2, 3.1, 5.1], "RPBE": [0.58, 0.58, 10.5, 11.6, 12.3], "log10_prefactor": 16.7}, {"step": "2 H* → H2*, with no saddle by assumption", "times": "15/2", "note": "Many starts of H2* fell apart as they relaxed on the learned potential PET-MAD, so the simulation lets it split and rejoin with no saddle, beside any path that has one. DFT didn't test that.", "reaction_energy_eV": {"rev-vdW-DF2": 1.01, "r²SCAN+rVV10": 1.13, "optB88-vdW": 0.99, "RPBE": 0.95}}, {"step": "H2* → H2(g)", "times": "15/2", "rev-vdW-DF2": [0.4, 0.4, 10.5, 11.1, 11.6], "r²SCAN+rVV10": [0.49, 0.49, 9.5, 10.3, 10.9], "optB88-vdW": [0.35, 0.35, 11.0, 11.6, 11.9], "RPBE": [0.21, 0.21, 12.6, 12.8, 13.0], "log10_prefactor": 14.7}, {"step": "Mo* → Mo(s)", "reaction_energy_eV": {"rev-vdW-DF2": -1.12, "r²SCAN+rVV10": -1.18, "optB88-vdW": -1.03, "RPBE": -0.99}}]}]}, "competing_reactions": {"fastest_steps_of_each_reactant_and_ligand": {"MoCp(CO)2(NO)*": [{"step": "MoCp(CO)2(NO)* → MoCpN(CO)2* + O*, with no saddle by assumption", "values": "as above"}, {"step": "MoCp(CO)2(NO)* → MoCp(CO)(NO)* + CO*", "rev-vdW-DF2": [-0.04, 0.55, 7.5, 8.5, 9.2], "r²SCAN+rVV10": [-0.13, 0.54, 7.6, 8.6, 9.3], "optB88-vdW": [-0.08, 0.53, 7.6, 8.6, 9.3], "RPBE": [-0.17, 0.59, 7.0, 8.1, 8.9], "bonds_at_the_saddle": "Mo–C 2.58 Å", "log10_prefactor": 13.3}, {"step": "MoCp(CO)2(NO)* → MoCp(CO)2* + NO*", "rev-vdW-DF2": [-0.37, 0.52, 7.4, 8.3, 9.0], "r²SCAN+rVV10": [-0.49, 0.51, 7.4, 8.4, 9.0], "optB88-vdW": [-0.37, 0.53, 7.2, 8.2, 8.9], "RPBE": [-0.38, 0.55, 7.0, 8.0, 8.7], "bonds_at_the_saddle": "Mo–O 2.92 Å", "log10_prefactor": 12.8}, {"step": "MoCp(CO)2(NO)* → MoCp(CO)2(NO)(g)", "rev-vdW-DF2": [6.14, 6.14, -44.8, -33.3, -25.3], "r²SCAN+rVV10": [6.77, 6.77, -51.5, -38.9, -30.0], "optB88-vdW": [5.96, 5.96, -42.8, -31.7, -23.9], "RPBE": [3.51, 3.51, -16.7, -10.2, -5.6], "log10_prefactor": 20.7}], "(Cp)*": [{"step": "(Cp)* → CHCHCHCHCH*", "values": "as above"}, {"step": "(Cp)* → cyclo[CCHCHCHCH]* + H*", "rev-vdW-DF2": [-0.31, 0.75, 6.2, 7.3, 8.2], "r²SCAN+rVV10": [-0.41, 0.75, 6.2, 7.4, 8.2], "optB88-vdW": [-0.29, 0.8, 5.7, 6.9, 7.8], "RPBE": [-0.27, 0.78, 5.9, 7.1, 8.0], "bonds_at_the_saddle": "C–H 1.51 Å", "log10_prefactor": 14.0}, {"step": "(Cp)* + O* → cyclo[CCHCHCHCH]* + OH*", "rev-vdW-DF2": [0.81, 1.51, -2.2, 0.4, 2.3], "r²SCAN+rVV10": [0.76, 1.51, -2.2, 0.4, 2.3], "optB88-vdW": [0.82, 1.55, -2.6, 0.1, 2.0], "RPBE": [0.83, 1.5, -2.1, 0.5, 2.4], "bonds_at_the_saddle": "C–H 1.58 Å, H–O 1.16 Å", "log10_prefactor": 13.7}], "CO*": [{"step": "CO* → C* + O*", "rev-vdW-DF2": [-1.73, 0.83, 3.9, 5.4, 6.4], "r²SCAN+rVV10": [-1.88, 0.9, 3.1, 4.7, 5.8], "optB88-vdW": [-1.71, 0.82, 4.0, 5.4, 6.4], "RPBE": [-1.4, 1.03, 1.8, 3.6, 4.9], "bonds_at_the_saddle": "C–O 1.88 Å", "log10_prefactor": 12.7}, {"step": "CO* → CO(g)", "values": "as above"}], "NO*": [{"step": "NO* → N* + O*", "note": "Its lowest proposed path had no saddle. Any further barrier is the height of a pose on that path over the lowest one.", "rev-vdW-DF2": [-3.16, 0.0, 13.0, 13.1, 13.1], "r²SCAN+rVV10": [-3.37, 0.0, 13.0, 13.1, 13.1], "optB88-vdW": [-3.22, 0.0, 13.0, 13.1, 13.1], "RPBE": [-3.12, 0.0, 13.0, 13.1, 13.1], "log10_prefactor": 13.1}, {"step": "NO* → NO(g)", "rev-vdW-DF2": [3.82, 3.82, -23.5, -16.5, -11.5], "r²SCAN+rVV10": [3.96, 3.96, -24.9, -17.7, -12.6], "optB88-vdW": [3.8, 3.8, -23.2, -16.2, -11.4], "RPBE": [2.97, 2.97, -14.3, -8.9, -5.1], "log10_prefactor": 17.2}]}, "the_precursor_alone": {"about": "One dose and purge of the precursor on the clean face at 400 °C, in rev-vdW-DF2's simulation.", "gases_given_off_less_taken_up_per_nm2": {"MoCp(CO)2(NO)(g)": -2.1, "CO(g)": 1.9, "H2(g)": 0.34, "N2(g)": 0.014, "HCN(g)": 0.0063}, "left_on_each_nm2": {"O*": 2.4, "MoCpN(CO)*": 1.9, "C2*": 0.4, "C*": 0.21, "N*": 0.11}, "one_of_its_routes": "MoCp(CO)2(NO)(g) → MoCpN(CO)* + CO(g) + O*", "steps": [{"step": "MoCp(CO)2(NO)(g) → MoCp(CO)2(NO)*", "values": "as above"}, {"step": "MoCp(CO)2(NO)* → MoCpN(CO)2* + O*, with no saddle by assumption", "values": "as above"}, {"step": "MoCpN(CO)2* → MoCpN(CO)* + CO*", "values": "as above"}, {"step": "CO* → CO(g)", "values": "as above"}]}, "by_thermodynamics": {"about": "Each reactant's most favourable overall reaction by itself or with the film, whatever its rate, among the calculated solids and this network's gases, by rev-vdW-DF2's free energy at 300 °C.", "MoCp(CO)2(NO)": {"reaction": "33/2 Mo(s) + MoCp(CO)2(NO)(g) → 7 Mo2C(s) + Mo2N(s) + 3/2 MoO2(s) + 5/2 H2(g)", "electronic energy, and free energy at 200, 300 and 400 °C with each gas at 1 bar, in eV": {"rev-vdW-DF2": [-10.91, -11.78, -11.79, -11.84], "r²SCAN+rVV10": [-10.81, -11.68, -11.7, -11.74], "optB88-vdW": [-10.86, -11.73, -11.75, -11.79], "RPBE": [-6.62, -7.49, -7.5, -7.54]}, "agreement": "The functionals agree on the sign at 300 °C, where they differ by up to 4.29 eV, or 40% of its mean size."}, "H2O2": {"reaction": "Mo(s) + H2O2(g) → MoO2(s) + H2(g)", "electronic energy, and free energy at 200, 300 and 400 °C with each gas at 1 bar, in eV": {"rev-vdW-DF2": [-4.86, -4.71, -4.64, -4.57], "r²SCAN+rVV10": [-5.14, -4.99, -4.92, -4.85], "optB88-vdW": [-5.19, -5.03, -4.96, -4.9], "RPBE": [-3.96, -3.8, -3.73, -3.66]}, "agreement": "The functionals agree on the sign at 300 °C, where they differ by up to 1.23 eV, or 27% of its mean size."}}, "decomposition_in_the_gas": {"method": "Single points in Gaussian bases in our DFT code, on PBE0-D3(BJ) structures, for the single steps that a search with the learned potential OrbMol-v2 found likeliest. Saddles have transition-state theory's rates, and bonds that break without one a ceiling, from rejoining at every collision. The rates are for 10 Pa of the vapour in 100 Pa of N2, and are forward ones alone, so less is lost where the products rejoin. Surfaces, chains and routes of several steps aren't counted, and can be far faster. Against 5 measured rates of silanes' and aluminium alkyls' eliminations at high pressure, the rates were off by a mean factor of 18.1 in ωB97M-V, 19.8 in PBE0-D3(BJ) and 86.0 in r²SCAN-D4. As free-energy barriers, in ωB97M-V, 8 differences between them of over 0.2 eV (0.68 on average) were 29% off, and 100% had the right sign. So ωB97M-V missed our pass mark (tenfold, with differences under 50% off and 85% right in sign). No transition metal's rate was checked, nor the slowing at low pressure. These rates aren't in the simulation.", "MoCp(CO)2(NO)": {"fastest_at_400_°C": "MoCp(CO)2(NO) → MoCp(CO)(NO) + CO", "log10 of a ceiling on the calculated channels' forward rate per second at 200, 300 and 400 °C": {"ωB97M-V": [-3.8, 0.0, 2.7], "PBE0-D3(BJ)": [-7.1, -2.7, 0.4], "r²SCAN-D4": [-8.1, -3.5, -0.3], "ωB97M(2)": [-5.1, -1.0, 1.8], "CCSD(T)": [-4.5, -0.5, 2.2]}}, "H2O2": {"fastest_at_400_°C": "H2O2 → 2 OH", "doubts": ["The total lacks H2O2 → H2 + O2, which has no rate but may be faster."], "log10 of a ceiling on the calculated channels' forward rate per second at 200, 300 and 400 °C": {"ωB97M-V": [-11.9, -8.1, -5.5], "PBE0-D3(BJ)": [-11.1, -7.5, -4.9], "r²SCAN-D4": [-10.5, -7.0, -4.5], "ωB97M(2)": [-12.1, -8.3, -5.6], "CCSD(T)": [-11.5, -7.8, -5.2]}}}}, "simulated_growth": {"about": "Simulated every 25 °C. Growth is the metal's atoms a nm² in the last cycle, and counts from 0.15. It's unlimited, as in chemical vapour deposition, if it's over 30 or if a dose of the precursor by itself still deposits over a quarter as much after 200 to 1,900 s of it, on the shared steps, which lack any traps or routes that this cycle's add. That deposit may then still be changing, by tenfold or more. What one reactant deposits otherwise is named at about that share, and etching is a net loss of the metal. Such rates assume an endless supply of gas. Self-limited growth needn't be saturated, since the cycle may clear the residues that stop a reactant by itself. A window is where growth is self-limited, the metal's share of the deposit is within 9 at.% of the film's, the precursor doesn't go on depositing with its residues, and no foreign solid is named. One is named only if it's favoured at the end of every dose (in unlimited growth, of the precursor's), among the elements and the incomplete set of compounds, nearly all binary, that were calculated. The face also has to hold over one atom a nm² of each of its foreign elements, even if only in whole ligands, so a solid may be favoured within a window too. Of several, the one that gains most for each of its atoms is named, though another may be more stable. Where the cycles swing, and no solid passes that test in all of them, one that passes it in over half of them is named. Wherever growth passed those tests as self-limited, up to five cycles were also run with the precursor's dose 100 times as long, and likewise with that of any co-reactant with Al or Zn. The precursor's part of a deposit is its metal, and that co-reactant's is all the rest. Unless that part was then under 4.5 atoms a nm², or under 7.5 times the usual growth, whole runs followed with the dose 10 and 100 times as long, and one that swings gives its mean. A rise from one length to the next is steep if each usual dose's length adds over 0.15 atoms a nm², and over a quarter of the usual growth. Growth doesn't count as self-limited where that part passes 45 atoms a nm² (80 for the precursor on a metal, with a co-reactant of Si or B, or with one of Al or Zn where the precursor alone deposits under 0.15) with or after a steep rise, even if it then levels off. Where the hundredfold dose gave under 45, but over 13.5 and over 22.5 times the usual growth, a dose 1,000 times as long was run too, which counts only if its own rise is steep. All those runs start from the clean face, which a longer dose can poison sooner, so a rise can be missed. The amounts are given up to 400 °C, and not for the further runs. All four functionals put every checked deposition from a halide, a carbonyl or RuO4 too far uphill, by about half of its enthalpy's mean size, so a lack of growth, or etching, may be false even where they agree.", "doubt": "The precursor's carbon has no sink in the model's main runs, so any that stays shuts the face, and limits the growth by assumption. A lack of deposition by the precursor alone, or a window's upper end, is therefore no sign that it's stable. In the other limit, if its carbon can also become graphite with no barrier, which may be too easy, the precursor alone first goes on depositing at 575 °C in rev-vdW-DF2. Only bare C atoms and chains become graphite, so any other fragments can jam the face, and delay that by over 100 K. At 375 °C in rev-vdW-DF2; 375 to 400 °C in r²SCAN+rVV10; 350 to 375 °C in optB88-vdW; 325 to 375 °C in RPBE the cycles don't settle, but swing, and their mean is given. Such swings need the model's uniform layer, and may not be real. Near or below the simulated amounts of O*, DFT's layers rebuild the face or react, so their saturation is unsure, and a real face may go on reacting.", "rev-vdW-DF2": {"outcomes": {"50 to 325 °C": "no growth of Mo, with solid MoO2 favoured", "350 to 425 °C": "self-limited growth, with solid MoO2 favoured", "450 to 650 °C": "self-limited growth"}, "°C": [100, 150, 200, 250, 300, 350, 400], "Mo in a cycle": [0, 0, 0, 0.013, 0.041, 1.3, 2.2], "Mo from the precursor alone, with no sink for its carbon": [0, 0, 0, 0, 0, 0, 0], "Mo from the precursor alone, if its residues can form solids, and its carbon graphite, with no barrier": [0, 0, 0, 0, 0, 0, 0], "still_changing_in_the_last_cycle": "275 °C", "earlier_cycles_that_did_grow_where_the_last_doesn't,_if_ten_or_more": {"300 °C": 23, "325 °C": 28}, "where_the_layer_swings_from_cycle_to_cycle_so_that_the_last_ones'_mean_is_given": "350 to 375 °C", "C left in broken ligands by its first dose": [0, 0, 0, 0, 0.03, 0.19, 1.0], "at_325_°C_where_the_cycles_give_no_growth": {"left_on_each_nm2": {"O*": 16, "N*": 5.6, "MoCpN(CO)*": 0.87, "MoO(Cp)*": 0.12}, "most_limiting_step": "2 N* → N2*, in the dose and purge of MoCp(CO)2(NO). Its barrier on the bare face is 2.59 eV. Made ten times faster both ways, it raises the growth a few cycles later from 0.12 to 0.26, the most of 47 tried that pile up no residue. Over the last 20 of 200 more cycles the mean growth is 0.32 with that haste, and 0.12 without."}}, "r²SCAN+rVV10": {"outcomes": {"50 to 325 °C": "no growth of Mo, with solid MoO2 favoured", "350 to 500 °C": "self-limited growth, with solid MoO2 favoured", "525 to 650 °C": "self-limited growth"}, "°C": [100, 150, 200, 250, 300, 350, 400], "Mo in a cycle": [0, 0, 0, 0, 0.0095, 0.18, 1.2], "Mo from the precursor alone, with no sink for its carbon": [0, 0, 0, 0, 0, 0, 0], "Mo from the precursor alone, if its residues can form solids, and its carbon graphite, with no barrier": [0, 0, 0, 0, 0, 0, 0], "where_the_layer_swings_from_cycle_to_cycle_so_that_the_last_ones'_mean_is_given": "375 to 400 °C", "C left in broken ligands by its first dose": [0, 0, 0, 0, 0.0051, 0.04, 0.24], "at_325_°C_where_the_cycles_give_no_growth": {"left_on_each_nm2": {"O*": 16, "MoCpN(CO)*": 1.7, "N*": 1.1, "MoCpN(CO)2*": 0.55}, "most_limiting_step": "MoCp(CO)2(NO)* → MoCp(CO)(NO)* + CO*, in the dose and purge of H2O2. Its barrier on the bare face is 0.54 eV. Made ten times faster both ways, it raises the growth a few cycles later from 0.058 to 0.55, the most of 40 tried that pile up no residue. Over the last 20 of 200 more cycles the mean growth is 0.23 with that haste, and 0.041 without."}}, "optB88-vdW": {"outcomes": {"50 to 325 °C": "no growth of Mo, with solid MoO2 favoured", "350 to 450 °C": "self-limited growth, with solid MoO2 favoured", "475 to 650 °C": "self-limited growth"}, "°C": [100, 150, 200, 250, 300, 350, 400], "Mo in a cycle": [0, 0, 0, 0, 0, 1.4, 1.9], "Mo from the precursor alone, with no sink for its carbon": [0, 0, 0, 0, 0, 0, 0], "Mo from the precursor alone, if its residues can form solids, and its carbon graphite, with no barrier": [0, 0, 0, 0, 0, 0, 0], "still_changing_in_the_last_cycle": "300 °C", "earlier_cycles_that_did_grow_where_the_last_doesn't,_if_ten_or_more": {"300 °C": 16, "325 °C": 28}, "where_the_layer_swings_from_cycle_to_cycle_so_that_the_last_ones'_mean_is_given": "350 to 375 and 450 °C", "C left in broken ligands by its first dose": [0, 0, 0, 0, 0.039, 0.21, 0.89], "at_325_°C_where_the_cycles_give_no_growth": {"left_on_each_nm2": {"O*": 16, "N*": 4.7, "MoCpN(CO)*": 1.0, "MoO(Cp)*": 0.12}, "most_limiting_step": "2 N* → N2*, in the dose and purge of MoCp(CO)2(NO). Its barrier on the bare face is 2.63 eV. Made ten times faster both ways, it raises the growth a few cycles later from 0.13 to 0.29, the most of 43 tried that pile up no residue. Over the last 20 of 200 more cycles the mean growth is 0.35 with that haste, and 0.13 without."}}, "RPBE": {"outcomes": {"50 to 275 °C": "no growth of Mo, with solid Mo4O11 favoured", "300 to 450 °C": "self-limited growth, with solid Mo4O11 favoured", "475 to 650 °C": "self-limited growth"}, "°C": [100, 150, 200, 250, 300, 350, 400], "Mo in a cycle": [0, 0, 0, 0, 0.15, 0.62, 0.76], "Mo from the precursor alone, with no sink for its carbon": [0, 0, 0, 0, 0, 0, 0], "Mo from the precursor alone, if its residues can form solids, and its carbon graphite, with no barrier": [0, 0, 0, 0, 0, 0, 0], "earlier_cycles_that_did_grow_where_the_last_doesn't,_if_ten_or_more": {"275 °C": 14}, "where_the_layer_swings_from_cycle_to_cycle_so_that_the_last_ones'_mean_is_given": "325 to 375 °C", "C left in broken ligands by its first dose": [0, 0, 0, 0.0097, 0.096, 0.54, 2.1], "at_275_°C_where_the_cycles_give_no_growth": {"left_on_each_nm2": {"O*": 14, "N*": 6.5, "MoCpN(CO)*": 0.52}, "most_limiting_step": "The face is still slowly filling with C and O, of which the doses remove less than they bring."}}, "rev-vdW-DF2, if every adsorbate crowds every other": {"50 to 650 °C": "no growth of Mo, with solid MoO2 favoured"}}, "one_simulated_cycle": {"about": "The mean of the last 34 of the 100 cycles, which swing, of rev-vdW-DF2's simulation at 375 °C, on each nm². Only the largest amounts are given.", "doses": [{"dose": "MoCp(CO)2(NO)", "gases_given_off_less_taken_up": {"CO(g)": 2.5, "MoCp(CO)2(NO)(g)": -1.8, "CO2(g)": 0.9, "N2(g)": 0.74, "H2(g)": 0.5, "CpH(g)": 0.088, "NO(g)": 0.027}, "left_after_its_purge": {"O*": 14, "N*": 2.0, "C2*": 1.3, "MoCpN(CO)*": 1.2, "MoCpN(CO)2*": 0.35, "C*": 0.24}}, {"dose": "H2O2", "gases_given_off_less_taken_up": {"H2O2(g)": -210, "O2(g)": 180, "H2(g)": 160, "H2O(g)": 45, "CO2(g)": 7.5, "CO(g)": 0.73, "NO(g)": 0.21}, "left_after_its_purge": {"O*": 15, "N*": 3.1, "C2*": 1.5, "C*": 0.43, "NO*": 0.15, "MoO(Cp)*": 0.087}}]}, "simulated_window_up_to_400_°C": {"rev-vdW-DF2": "none", "r²SCAN+rVV10": "none", "optB88-vdW": "none", "RPBE": "none", "agreement": "No functional has one.", "rev-vdW-DF2, if every adsorbate crowds every other": "none", "self-limited growth, without the window's other conditions": {"rev-vdW-DF2": "350 to 400 °C", "r²SCAN+rVV10": "350 to 400 °C", "optB88-vdW": "350 to 400 °C", "RPBE": "300 to 400 °C"}}}